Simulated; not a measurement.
{"formula": "Ir2Se3", "space_group": "R-3c", "property": "electric field gradients and quadrupole couplings", "method": {"name": "r²SCAN", "program": "dft", "known_error": "These runs use's own PAW data, which differ from the ground state's."}, "notes": ["The gradients are for atoms at rest. Vzz is the tensor's principal value of largest size. A coupling is the size of eQVzz/h, for the isotope's tabulated quadrupole moment Q (Stone, IAEA, INDC(NDS)-0833, 2021).", "Spin–orbit coupling is left out, which can move the gradients at and beside Ir. In our tests it moved some heavy elements' by next to nothing, and Bi's in Bi₂Se₃ by over half."], "values": {"sites": {"Ir": {"Vzz_1e21_V_per_m2": 3.67, "asymmetry": 0.0, "Vzz_axis": "along c", "isotope": "191Ir", "quadrupole_coupling_size_MHz": 72.4, "highest_NQR_line_MHz": 36.2}, "Se": {"Vzz_1e21_V_per_m2": -10.1, "asymmetry": 0.2}}}, "structure": {"cell": {"a": 6.32, "c": 16.554}, "sites": [["Ir", "12c", 0, 0, 0.1485], ["Se", "18e", 0.2967, 0, 0.25]], "relaxed_in": "r²SCAN", "starting_structure": "a calculated one from the Alexandria database"}, "ground_state": {"method": "r²SCAN", "program": "dft", "energy_above_hull_meV_per_atom": 47, "magnetic_order": "none"}, "notes_on_the_results": {"notes": ["By Löwdin's projections in the DFT code, Ir's d orbitals hold 7.95 electrons, and dxy + dx²−y² − (dxz + dyz)/2 − dz² is 0.00, with z along the axis of Vzz. These counts move charge from anions to cations, so they compare only between sites with like neighbours, and to about 0.03 electron. A positive imbalance makes Vzz more positive, but uneven p orbitals, which aren't counted, often outweigh it.", "The gradient at Ir is less sure than the known error says.", "The remaining notes are on the crystal's structure and ground state.", "At its size, the gap in r²SCAN is typically 20 to 40% too narrow, by our tests, and can be under half the real one."]}, "run_times": {"this_property": ["r²SCAN single point with electric field gradients (10 atoms, 6×6×6 k-mesh): 24 s on 4 vCPUs (Intel Xeon).", "r²SCAN single point (10 atoms, 6×6×6 k-mesh): 17 s on 4 vCPUs (AMD EPYC).", "Together these used 2.7 vCPU-minutes."]}}